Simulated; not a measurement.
{"formula": "SrCrO4", "space_group": "I4_1/a", "property": "point defect", "of": {"defect": "As on Cr's site"}, "method": {"name": "r²SCAN supercell at one k-point, searched from several starting structures in PBEsol, relaxed in VASP, given its energies by single points in our DFT code, corrected for its size, and set against HSE06's band edges", "program": "VASP 6.6.1 for the supercells' structures, with our DFT code for their energies, our DFT code for the band edges and the permittivity, and pydefect 0.10.1 for the correction", "known_error": "Twenty-four acceptors' levels were 0.26 eV from measured ones on average, and mostly too deep, and localised holes were up to 0.8 eV too deep; formation energies were 0.5 eV off for Schottky and Frenkel pairs, nearly all in halides, and a like calculation of neutral oxygen vacancies was 0.8 eV off. All those tests but the oxygen vacancies' had VASP's energies for the supercells, and not our DFT code's. The cells weren't relaxed again in our DFT code, which would usually change the energies only slightly. A capture's relaxation and emission peak are more sensitive to that."}, "notes": ["Charges from +3 to −1 were calculated, in a supercell of 60 atoms whose images lie 10.3 Å apart. There, at one mean-value k-point, away from Γ, VASP relaxed 20 defect structures with PBEsol, and then, with r²SCAN, the best at each charge that the defect held. A relaxation stops, often at its first step in the second functional, once it is predicted to gain under 4 meV more in the first or 8 meV in the second, and that gain is counted. One that runs out of steps may have up to 50 meV left. The size correction (after Kumagai and Oba) uses a static permittivity of 8.1 to 12.0 by axis.", "Its structure at a charge of +1 isn't described here, and may differ by bonds that are broken or made. Only the nearest neighbours are listed, so longer bonds may be left out. In such a compound of Cr, HSE06's gap may be too wide as well as too narrow, and the levels' depths err with it. The edges' error also passes into the formation energies of charged states, and of those with a shallow or localised carrier.", "The remaining notes are on the crystal's structure and ground state.", "In a chromate or an alkali metal's vanadate, the gap in r²SCAN can be too wide, as four were by 15 to 23% in our tests."], "caution": "Some of these results are doubtful; see the notes after them.", "values": {"host_band_gap_eV": 3.85, "stable_charges": null, "transition_levels": [{"charges": "+2/+1", "above_valence_band_eV": null, "below_conduction_band_eV": null}, {"charges": "+1/0", "above_valence_band_eV": null, "below_conduction_band_eV": null}, {"charges": "0/-1", "above_valence_band_eV": 1.67, "below_conduction_band_eV": 2.18, "kind": "hole localised at the defect"}], "formation_energy_with_fermi_level_at_valence_band_top_eV": {"+2": null, "+1": null, "0": 1.34, "-1": 3.01}, "formation_energy_with_fermi_level_in_mid_gap_eV": 1.09, "growth_for_these_energies": {"favours_the_defect": "most", "chemical_potentials_from_elements_at_0_K_eV": {"As": -2.38, "Cr": -4.44}, "in_equilibrium_with": ["O₂ gas at 1000 K and 1 bar", "solid Cr₂O₃ from the Materials Project", "solid Sr₃(AsO₄)₂ from the Materials Project"]}, "unpaired_electrons": {"+2": 1, "+1": 0, "0": 1, "-1": 0}, "capture_of_a_carrier": {"charge_before": 0, "captures": "electron", "zero_phonon_line_eV": 2.18, "relaxation_energy_eV": 1.03, "mean_phonon_energy_meV": 50, "huang_rhys_factor": 20.6, "classical_barrier_to_nonradiative_capture_eV": 0.32, "emission_peak_if_radiative_eV": 1.14, "emission_width_at_300_K_eV": 0.62}}, "structure": {"origin_choice": 2, "cell": {"a": 5.189, "c": 12.325}, "sites": [["Sr", "4a", 0, 0.25, 0.125], ["Cr", "4b", 0, 0.25, 0.625], ["O", "16f", 0.1067, 0.0101, 0.6995]], "relaxed_in": "r²SCAN", "starting_structure": "a calculated one from the Open Quantum Materials Database"}, "ground_state": {"method": "r²SCAN", "program": "our DFT code", "energy_above_hull_meV_per_atom": 14, "magnetic_order": "none"}, "notes_on_the_results": {"notes": ["Aligned by the mean electrostatic potential, HSE06's valence-band top lies 0.68 eV below r²SCAN's, and its conduction-band bottom 0.47 eV above r²SCAN's, whose gap is 2.70 eV with the supercell's settings. Unless it is said below, a deep level stays put while those edges move, so its depth changes by that edge's shift.", "The formation energies and levels are from single points in our DFT code with r²SCAN, at the same k-point, on the structures that VASP relaxed: the perfect cell's and the defect's at charges of +2, +1, 0 and −1, and also as the trapped hole distorts it. The elements' energies are our DFT code's too, as the chemical potentials are. The structures, the spins, the orbitals that decide which states count and the relaxation that follows a capture are VASP's. So are r²SCAN's own gap and band edges above, and the energy by which the perfect crystal traps a carrier, which therefore compares only roughly with the energies here.", "At the level (0/−1) the hole is localised on a single O (one with 1 As and 2 Sr neighbours). Its energy is taken from the orbital that it empties, in the distorted cell with that orbital filled, since r²SCAN would spread it out, and moves with the valence-band top from r²SCAN to HSE06.", "At a charge of −1, it has 4 O at 1.70 Å, where Cr had 4 O at 1.64 Å. At a charge of +2, with one unpaired electron and 64% of the atoms' spin on one O, it has 4 O at 1.63 to 1.83 Å, where Cr had 4 O at 1.64 Å (of which 1 O is now 2.40 Å away), and lies 1.1 Å off the site, and one O atom has moved 1.4 Å off its site, and two O have formed a bond of 1.39 Å. At a charge of 0 the defect has the localised hole. 65% of its orbital is on one O, with 22% on another O nearby. The first O's bond to As, of 1.70 Å, lengthens by 0.05 Å, and its 2 bonds to Sr, of 2.51 Å, lengthen by between 0.13 and 0.16 Å.", "At a charge of 0 the defect can capture an electron from the conduction-band bottom, which frees 2.18 eV. The atoms then move, by 2.8 amu^½ Å in mass-weighted distance, and give 1.03 eV to phonons, so the emission peaks at 1.14 eV. Of that relaxation, 0.42 eV is the correction for the cell's size, mostly for the ions' polarisation beyond it. The motion and its forces are only those within the cell. By the forces that set off that motion, the phonons' mean energy is 50 meV, and so the Huang–Rhys factor is 21. That makes the band 0.54 eV wide at half its height in the cold, and 0.62 eV at 300 K. The two states' parabolas cross 0.32 eV up, which is the classical barrier to capture without light. Any error in HSE06's gap passes into these energies. Stiff modes rule the phonons' mean energy, so the Huang–Rhys factor is a lower bound. The electron is taken from its band's edge, though by this method it first traps itself in this crystal, by 0.63 eV, which would lower the zero-phonon line by as much. In our tests in GaN, this method's emission peaks were 0.15 to 0.9 eV too low.", "Where this defect's charge is +2 or +1, an atom has left its site, or a carrier lies some way off, so the defect has no clear centre. The size correction's point charge is then put at whichever of several places, among the defect's parts, makes the correction largest. One point charge describes so extended a defect only roughly, so those energies and their levels are less sure.", "The closed shell at a charge of +1 came out unstable beside a stable open one, from whose structure it wasn't started. So a lower form or spin of it may have been missed, and its energy and levels aren't settled. By this method a hole also traps itself in the perfect crystal, by 0.45 eV, so no more than the rest of its depth binds it to the defect.", "These numbers aren't settled, and are only for information. The charges that came out stable are +2, 0 and −1. With the Fermi level at the valence-band top, the formation energy came out at 1.35 eV at a charge of +1.", "O₂ is taken as no richer than at 1000 K and 1 bar, and all else is at 0 K. With the Fermi level less than 0.84 eV below the conduction-band bottom its energy is below zero, so it would form until it had pushed the Fermi level back.", "At one or more charges, the potentials at the distant atoms, on which the correction for the supercell's size is aligned, disagree among themselves. So that correction is unusually uncertain there, and the values that it's likeliest to spoil aren't given.", "The remaining notes are on the crystal's structure and ground state.", "The crystal lies 14 meV per atom above another structure of this formula, a measured one (COD 9014695) in space group P2_1/c."]}, "run_times": {"this_property": ["Our DFT code, r²SCAN single point, 7 runs: from 6 s (12 atoms, 75 k-points) to 46 s (60 atoms, 1 k-point, spin-polarised, charged cell) on 4 vCPUs (Intel Xeon), summing to 3.5 min.", "Our DFT code, HSE06 single point with band energies (12 atoms, 75 k-points, bands at 2 k-points): 30 s on 16 vCPUs (Intel Xeon).", "Our DFT code, r²SCAN single point with band energies (12 atoms, 128 k-points, bands at 4 k-points): 11 s on 4 vCPUs (Intel Xeon).", "Our DFT code, r²SCAN DFPT Γ-point phonons, permittivity and Born charges with their ground state (12 atoms, 128 k-points, further k-points of its own for the field's response): 23 s on 16 vCPUs (AMD EPYC).", "pydefect, finite-size charge corrections, 26 runs: 2 to 4 s each on 4 vCPUs, summing to 64 s.", "Our DFT code, r²SCAN single point with band energies (12 atoms, 128 k-points, bands at 15 k-points): 11 s on 4 vCPUs (Intel Xeon).", "Its runs, timed or not, include those on the perfect crystal, and any on an element, but not those behind its hull of competing phases."]}}